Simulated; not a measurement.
{"formula": "Ba2Nb3WO12", "space_group": "R-3m", "property": "band gap", "method": {"name": "HSE06, without phonons or spin–orbit coupling", "program": "dft", "known_error": "In our one test on a magnet of a 4d or 5d metal HSE06's gap was about 2 eV wider than the measured one, and in 44 magnetic insulators of 3d metals it missed by 0.7 eV on average."}, "notes": ["Whether the gap is direct is judged in the zone of the magnetic cell, which is twice as large as the crystal's primitive cell and folds its bands.", "Spin–orbit coupling, which is left out, may change this gap.", "An atomic sphere holds only a third to three quarters of a 4d or 5d ion's spin.", "The remaining notes are on the crystal's structure and ground state.", "The gap in r²SCAN+U may be too narrow, but a U on Mo or W can also open a gap in a crystal that is really a metal.", "The magnetic orders were compared without spin–orbit coupling, which is strong on W, and can change which is lowest.", "r²SCAN+U can choose the wrong magnetic order, or give one to a crystal that really has none.", "A U can give moments to a compound with one d electron that really has none, as it does the metal SrVO₃, and VO₂, whose ions really pair."], "caution": "Some of these results are doubtful; see the notes after them.", "structure": {"cell": {"a": 7.42, "c": 17.767}, "sites": [["Ba", "6c", 0, 0, 0.3267], ["Nb", "9d", 0.5, 0, 0.5], ["W", "3a", 0, 0, 0], ["O", "18h", 0.1225, 0.8775, 0.1931], ["O", "18h", 0.1293, 0.8707, 0.9413]], "relaxed_in": "r²SCAN+U (U = 3 eV on W)", "starting_structure": "a calculated one from the Alexandria database"}, "values": {"band_gap_eV": 1.26, "gap_type": "indirect", "least_direct_gap_eV": 1.42, "band_gap_with_spin_orbit_eV": null, "sizes_of_the_largest_moments_within_atomic_spheres_μB": {"W": 0.44}}, "ground_state": {"method": "r²SCAN+U", "program": "dft", "energy_above_hull_meV_per_atom": 120, "band_gap_eV": 1.34, "band_gap_with_spin_orbit_eV": 1.23, "magnetic_order": "antiferromagnetic"}, "notes_on_the_results": {"notes": ["HSE06 can hold up moments and open a false gap in a compound of a 4d or 5d metal that is really a metal, as many ruthenates and molybdates are.", "HSE06 with spin–orbit coupling isn't set up here for magnets. The change that the coupling makes in r²SCAN+U would leave a gap of 1.15 eV, but what it does to this partly filled shell there needn't hold in HSE06.", "The remaining notes are on the crystal's structure and ground state.", "The spins lie 7.3 Å or more apart and hardly couple, so they would be paramagnetic at all but the lowest temperatures.", "The ground state's band edges weren't searched for again with spin–orbit coupling, so its gap with that may be too wide."]}, "run_times": {"this_property": ["HSE06 single point with band energies, 2 runs (36 atoms, 16 k-points, bands at 4 k-points, spin-polarised): 80 to 86 s each on 32 vCPUs (AMD EPYC).", "PBEsol+U single point, 2 runs (36 atoms, 4 k-points, spin-polarised): 10 s each on 4 vCPUs (AMD EPYC).", "PBEsol+U search for the lowest filling of the orbitals (36 atoms, 4 k-points, spin-polarised, light settings): 64 s on 4 vCPUs (AMD EPYC).", "Together these used 94 vCPU-minutes."]}}